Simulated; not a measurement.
{"formula": "Na2BaInF8", "space_group": "P2/m", "property": "band gap", "method": {"name": "HSE06, without phonons or spin–orbit coupling", "program": "dft", "known_error": "We have no test on such magnets, and in our tests on 44 magnetic insulators of 3d metals HSE06 missed the measured gap by 0.7 eV on average."}, "notes": ["Whether the gap is direct is judged in the zone of the magnetic cell, which is twice as large as the crystal's primitive cell and folds its bands.", "HSE06 with spin–orbit coupling isn't set up here for magnets.", "Spin–orbit coupling, which is left out, may change this gap.", "The remaining notes are on the crystal's structure and ground state.", "r²SCAN can choose the wrong magnetic order, or give one to a crystal that really has none."], "structure": {"cell": {"a": 4.989, "b": 7.604, "c": 5.08, "beta": 90.42}, "sites": [["Na", "2i", 0, 0.2955, 0], ["Ba", "1g", 0.5, 0, 0.5], ["In", "1h", 0.5, 0.5, 0.5], ["F", "2m", 0.0526, 0, 0.8149], ["F", "2n", 0.1799, 0.5, 0.7483], ["F", "4o", 0.3432, 0.2864, 0.2807]], "relaxed_in": "r²SCAN", "starting_structure": "a calculated one from the Alexandria database"}, "values": {"band_gap_eV": 2.65, "gap_type": "indirect", "least_direct_gap_eV": 2.77, "band_gap_with_spin_orbit_eV": null, "sizes_of_the_largest_moments_within_atomic_spheres_μB": {"F": 0.48}}, "ground_state": {"method": "r²SCAN", "program": "dft", "energy_above_hull_meV_per_atom": 86, "band_gap_eV": 0.82, "magnetic_order": "antiferromagnetic"}, "run_times": {"this_property": ["HSE06 single point with band energies (24 atoms, 24 k-points, bands at 7 k-points, spin-polarised): 2.0 min on 16 vCPUs (Intel Xeon)."]}}